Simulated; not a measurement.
{"formula": "Sr4Ca3MnO8", "space_group": "R-3m", "property": "magnetic ground state among collinear orders", "method": {"name": "r²SCAN+U (U = 1.7 eV on Mn)", "program": "dft", "known_error": "On oxides and halides with a U in our tests, it told rightly whether a magnet has a net moment or is an antiferromagnet in 158 of 184, missed measured ordered moments by 0.3 μB on average, and gave an order to 10 of 11 that really have none. Its competing phases and elements may have used any of our builds. Put on one zero, their energies agreed within 0.13 meV per atom in nine of ten, but about one magnetic run in fifty ended in another state."}, "notes": ["The moments are spins alone, and a site's is that within a sphere whose radius is about 0.4 of its atom's shortest bond.", "In our tests on oxides of divalent Mn or Ni, the gap in r²SCAN with a U was mostly too narrow, by up to 1.8 eV."], "caution": "Some of these results are doubtful; see the notes after them.", "structure": {"cell": {"a": 6.975, "c": 17.125}, "sites": [["Sr", "3a", 0, 0, 0], ["Sr", "9e", 0.5, 0, 0], ["Ca", "9d", 0.5, 0, 0.5], ["Mn", "3b", 0, 0, 0.5], ["O", "6c", 0, 0, 0.2449], ["O", "18h", 0.1648, 0.8352, 0.5774]], "relaxed_in": "r²SCAN+U (U = 1.7 eV on Mn)", "starting_structure": "a calculated one from the Alexandria database"}, "values": {"magnetic_order": "antiferromagnetic", "kind_of_order_is_decided_in_this_method": false, "net_moment_μB_per_formula_unit": 0.0, "site_moments_μB": {"Mn": [4.43, -4.43]}, "list_of_orders": [{"order": "the ground state's order (spins opposed in 2/3 of the Mn–Mn pairs at 6.98 Å)", "energy_meV_per_magnetic_atom": -0.4}, {"order": "spins opposed in half of the Mn–Mn pairs at 6.98 Å", "energy_meV_per_magnetic_atom": -0.4}, {"order": "parallel spins", "energy_meV_per_magnetic_atom": 0}]}, "ground_state": {"method": "r²SCAN+U", "program": "dft", "energy_above_hull_meV_per_atom": 62}, "notes_on_the_results": {"notes": ["By their coarse meshes of k-points, the list's energies can be several meV off.", "The lowest orders that were compared lie within 1 meV per magnetic atom of each other, so in this method the crystal would order only below about 10 K, if at all, unless other pairs of spins couple more strongly.", "The magnetic order is undecided, since the lowest states are too close to rank with confidence. One of them has a net moment of 5.0 μB per formula unit, and the values are for another. Spins are opposed in 2/3 of the Mn–Mn pairs at 6.98 Å and in none at 9.87 Å. The spins form alternating (012) layers, 4.9 Å apart. With its spins parallel, the net moment is 5.00 μB per formula unit, which counts the spin outside the spheres too.", "This is the lowest state found from four collinear starts. The list's distances and energies, per Mn, are from rougher runs with fewer k-points, on the structure relaxed from parallel spins. With the full k-points, and relaxed only where that promised a gain, this state lies 0.4 meV per Mn below parallel spins. Relaxing this order promised next to no gain, so its structure is the one to which the parallel start relaxed. The gap depends on the order: in r²SCAN+U and on the same k-points, another state, with a net moment of 5.0 μB per formula unit, has a gap that is 0.13 eV narrower. In the rougher runs, an opposed order at −0.4 meV per Mn has a gap in r²SCAN+U that is 0.31 eV wider than parallel spins'."]}}